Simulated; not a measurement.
{"formula": "Ba3Ag", "space_group": "Immm", "property": "plasma frequency and Fermi velocity", "method": {"name": "r²SCAN", "program": "The DFT code and BoltzTraP2 26.3.1", "known_error": "In our tests on 28 metals, its plasma frequencies missed the measured ones by 13% in the median and were mostly too high, most of all in the magnets Fe and FeSn, at 1.7 and 2.6 times the measured."}, "notes": ["BoltzTraP2 interpolated the bands from 1193 irreducible k-points. The sums over the Fermi surface are at 300 K, without spin–orbit coupling. The plasma frequency is Drude's, unscreened. All electrons are taken to have one mean free path λ, which isn't calculated. Correlations that make electrons heavier are left out.", "These are the figures of the magnetic order that is given, and can change much with that order.", "The remaining notes are on the crystal's structure and ground state.", "r²SCAN can give a metal moments that are too large, or that the real one lacks, and can choose the wrong order."], "structure": {"cell": {"a": 4.306, "b": 6.403, "c": 14.245}, "sites": [["Ba", "2a", 0, 0, 0], ["Ba", "4j", 0.5, 0, 0.3184], ["Ag", "2c", 0.5, 0.5, 0]], "relaxed_in": "r²SCAN", "starting_structure": "a calculated one from the Alexandria database"}, "values": {"plasma_frequency_eV": 2.29, "rms_fermi_velocity_1e5_m_per_s": 3.44, "resistivity_times_mean_free_path_1e-16_ohm_m2": 34.5, "lowest_plasma_frequency_eV": 1.63, "highest_plasma_frequency_eV": 2.6, "resistivity_times_mean_free_path_along_best_axis_1e-16_ohm_m2": 27.2, "resistivity_times_mean_free_path_along_worst_axis_1e-16_ohm_m2": 63.7, "spin_polarisation_of_current_percent": 26}, "ground_state": {"method": "r²SCAN", "program": "dft", "energy_above_hull_meV_per_atom": 43, "magnetic_order": "ferromagnetic", "kind_of_order_is_decided_in_this_method": false}, "notes_on_the_results": {"notes": ["The plasma frequency is 2.60 eV along a, 2.51 along b and 1.63 along c, with a root mean square of 2.29.", "The resistivity times λ is 27.2 × 10⁻¹⁶ Ω m² along b, 28.9 along a and 63.7 along c, with a harmonic mean of 34.5.", "The mean plasma frequency is 1.82 eV for the majority spin and 1.40 eV for the minority spin, which add in squares. In these sums the two spins have 0.58 and 0.25 states per eV and atom, with root-mean-square velocities of 3.26 and 3.82 × 10⁵ m/s. With one relaxation time, the current's spin polarisation is 26%, in favour of the majority spin.", "The remaining notes are on the crystal's structure and ground state.", "Another structure of this formula, one from Alexandria in space group Cmcm, lies 33 meV per atom below the crystal."]}, "run_times": {"this_property": ["r²SCAN single point with band energies, 7 runs (4 atoms, 1,280 k-points, spin-polarised): from 29 s (bands at 188 k-points) to 73 s (bands at 1,193 k-points) on 16 vCPUs (Intel Xeon), summing to 5.7 min.", "BoltzTraP2, band interpolation and Boltzmann transport, 4 runs (4 atoms, 9 bands): from 3 s (77 irreducible k-points) to 14 s (1,193 irreducible k-points) on 4 vCPUs (AMD EPYC), summing to 26 s.", "Together these used 93 vCPU-minutes."]}}